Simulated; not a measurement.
{"formula": "Ge3TeSe2", "space_group": "P3m1", "property": "quasiparticle band gap", "method": {"name": "G₀W₀ from r²SCAN, without phonons or spin–orbit coupling, but for the values that name the coupling", "program": "dft", "known_error": "In our tests on 16 semiconductors with heavy atoms, none an oxide, G₀W₀ from r²SCAN missed the measured band gap by 0.2 eV on average without spin–orbit coupling, and by 0.13 with it."}, "notes": ["For the gap with spin–orbit coupling, each band edge is moved as the coupling moves it in r²SCAN.", "The DFT code gives the quasiparticle levels, and our own scripts extrapolate them in plane waves and k-points and interpolate them onto a denser mesh of k-points.", "Coordinates of k are in the reciprocal axes of the conventional cell."], "structure": {"cell": {"a": 4.007, "c": 10.456}, "sites": [["Ge", "1a", 0, 0, 0], ["Ge", "1b", "1/3", "2/3", 0.323], ["Ge", "1c", "2/3", "1/3", 0.6801], ["Te", "1a", 0, 0, 0.4702], ["Se", "1b", "1/3", "2/3", 0.8038], ["Se", "1c", "2/3", "1/3", 0.1246]], "relaxed_in": "r²SCAN+rVV10", "starting_structure": "a calculated one from the Open Quantum Materials Database"}, "values": {"band_gap_eV": 0.69, "gap_type": "indirect", "valence_top_at": "near k = (0, 0.07, 0.15)", "conduction_bottom_at": "L", "least_direct_gap_eV": 0.81, "least_direct_gap_at": "L", "numerical_error_eV": 0.07, "quasiparticle_weight_at_valence_top": 0.77, "quasiparticle_weight_at_conduction_bottom": 0.77, "gap_between_the_same_states_in_r²SCAN_eV": 0.55, "gap_between_the_same_states_with_bare_exchange_eV": 3.8, "band_gap_with_spin_orbit_eV": 0.59, "least_direct_gap_with_spin_orbit_eV": 0.78}, "ground_state": {"method": "r²SCAN+rVV10", "program": "dft", "energy_above_hull_meV_per_atom": 55, "band_gap_eV": 0.53, "band_gap_with_spin_orbit_eV": 0.41, "magnetic_order": "none"}, "notes_on_the_results": {"notes": ["G₀W₀ starts from r²SCAN without rVV10, whose gap on this structure is 0.55 eV.", "On 72 k-points, with the screening and the empty bands cut off at 100 eV, G₀W₀'s gap is an unconverged 0.56 eV. Extrapolating the mesh, from 50 and 72 points, changes that by −0.04 eV. Extrapolating the basis, by runs with harder PAW files and cutoffs of up to 260 eV on a coarser mesh, and by a remainder that is fitted to higher cutoffs in small cells, changes it by +0.18 eV. An edge lies between the mesh's points, where the correction is interpolated. The numerical error is about ±0.07 eV, mostly from the basis."]}, "run_times": {"this_property": ["G₀W₀@r²SCAN quasiparticle energies with their ground state, 6 runs (6 atoms): from 4 s (4 k-points, 375 bands, 100 eV screening cutoff) to 40 s (72 k-points, 375 bands, 100 eV screening cutoff) on 4 vCPUs (AMD EPYC), summing to 1.9 min.", "r²SCAN+rVV10 single point with band energies, 2 runs (6 atoms, 192 k-points): 6 s (bands at 18 k-points) and 9 s (bands at 3 k-points) on 4 vCPUs.", "r²SCAN single point, 2 runs (6 atoms): 5 s (72 k-points) and 8 s (243 k-points) on 4 vCPUs.", "r²SCAN single point with band energies (6 atoms, 192 k-points, bands at 124 k-points): 11 s on 16 vCPUs (Intel Xeon).", "r²SCAN single point with band energies, 3 runs (6 atoms, 192 k-points): from 6 s (bands at 15 k-points) to 14 s (bands at 39 k-points) on 4 vCPUs, summing to 31 s.", "r²SCAN+SOC single point with band energies (6 atoms, 144 k-points, with a search for the band edges over many further k-points): 8 s on 16 vCPUs (AMD EPYC).", "Together these used 17 vCPU-minutes."]}}